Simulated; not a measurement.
{"formula": "AlSiSe3", "space_group": "P-31m", "property": "self-trapping of a carrier as a small polaron", "of": {"carrier": "electron"}, "method": {"name": "r²SCAN+rVV10 supercell at one k-point, searched from several distortions in PBEsol, with the carrier's self-interaction avoided by taking its energy from an orbital of the distorted, neutral cell and its forces from a run with a twentieth of it, and corrected for the cell's size", "program": "VASP 6.6.1, with our DFT code for the permittivities, and pydefect 0.10.1 for the correction", "known_error": "In 34 cases in oxides and halides, of which only three were free holes, it agreed with measurement on whether a carrier traps itself."}, "notes": ["A starting distortion around a single atom was calculated for Al and Si, and for no other element.", "The remaining notes are on the crystal's structure and ground state.", "The gap in r²SCAN+rVV10 is typically 20 to 30% too narrow, by our tests."], "values": {"trapping_energy_eV": 0.0}, "structure": {"cell": {"a": 6.278, "c": 6.681}, "sites": [["Al", "2c", "1/3", "2/3", 0], ["Si", "2e", 0, 0, 0.1672], ["Se", "6k", 0.3541, 0, 0.2447]], "relaxed_in": "r²SCAN+rVV10", "starting_structure": "a calculated one, made by putting other elements into a structure from the Materials Project or the Crystallography Open Database and relaxing it with the learned potential PET-OMat"}, "ground_state": {"method": "r²SCAN+rVV10", "program": "our DFT code", "energy_above_hull_meV_per_atom": 1, "magnetic_order": "none"}, "notes_on_the_results": {"notes": ["The supercell has 60 atoms, and its images lie 10.9 Å apart. In that cell, at one mean-value k-point, away from Γ, VASP relaxed three starting distortions with PBEsol, and then with r²SCAN+rVV10 the lowest that stayed localised and the likeliest that didn't. In r²SCAN+rVV10, at that k-point, the undistorted cell's lowest empty orbital is 49% on Se, 43% on Al and 8% on Si, counting only what lies within spheres about the atoms, which would miss much of it if it is s-like. The electron's level is the energy of the lowest empty orbital of the distorted, neutral cell.", "A localised electron is only metastable, and costs 0.08 eV more than a free one at the conduction-band bottom. So the trapping energy is given as 0, though that cost is within this method's error. Its level lies 0.80 eV below that edge, and the distortion costs 0.88 eV.", "25% of its orbital is on one Si, with 51% in all on three Se nearby. The Si's bond to Si, of 2.23 Å, lengthens by 0.06 Å, and its 3 bonds to Se, of 2.28 Å, lengthen by 0.11 Å. The Si moves 0.38 Å relative to those neighbours.", "These energies already include pydefect's correction for the cell's small size, mostly for the ions' polarisation beyond it. It lowers the electron's energy by 0.09 eV and deepens its level by 0.19 eV, but those parts depend on the supercell, and only the totals belong to the crystal. The correction uses a high-frequency permittivity of 4.8 to 8.0 by axis, and a static permittivity of 5.2 to 13.8 by axis."]}, "run_times": {"this_property": ["Our DFT code, r²SCAN single point, 2 runs (10 atoms): 6 s (4×4×4 k-mesh) and 8 s (192 k-points) on 4 vCPUs.", "Our DFT code, r²SCAN single point with band energies, 3 runs (10 atoms, 4×4×4 k-mesh): from 7 s (bands at 36 k-points) to 23 s (bands at 54 k-points) on 4 vCPUs, summing to 46 s.", "Our DFT code, r²SCAN DFPT Γ-point phonons, permittivity and Born charges with their ground state (10 atoms, 81 k-points, 375-point k-mesh for the density and further k-points of its own for the field's response): 44 s on 16 vCPUs (AMD EPYC).", "pydefect, finite-size charge corrections, 5 runs: 3 to 4 s each on 4 vCPUs (Intel Xeon), summing to 16 s."]}}